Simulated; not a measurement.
{"formula": "Gd2O2Se", "space_group": "P-3m1", "property": "Bader charges", "method": {"name": "r²SCAN, with Bader's analysis of the density", "program": "our DFT code", "known_error": "In our tests on over 100 crystals, our DFT code's and VASP's mean charges of an element differed by 0.01 e in the median, and by about 0.3 e at most, in perchlorates, where our DFT code's match a calculation with all the electrons."}, "notes": ["A Bader charge is not an oxidation state: in a salt it's usually smaller, and in an alloy it also counts how the atoms share the space.", "Our own script averages the atoms' charges, and gives any maximum of the density on a bond between two like atoms of a non-metal or metalloid to those atoms.", "The remaining notes are on the crystal's structure and ground state.", "The gap in r²SCAN is typically 20 to 30% too narrow, by our tests.", "r²SCAN can choose the wrong magnetic order, or give one to a crystal that really has none."], "caution": "The crystal's structure or ground state is in some doubt; see the notes after the results.", "structure": {"cell": {"a": 3.891, "c": 6.878}, "sites": [["Gd", "2d", "1/3", "2/3", 0.2898], ["O", "2d", "1/3", "2/3", 0.6251], ["Se", "1a", 0, 0, 0]], "relaxed_in": "r²SCAN", "starting_structure": "a measured one from the Crystallography Open Database"}, "values": {"mean_charges_e": {"Gd": 2.05, "O": -1.39, "Se": -1.32}, "mean_basin_volumes_Å3": {"Gd": 15.5, "O": 14.5, "Se": 30.2}}, "ground_state": {"method": "r²SCAN", "program": "our DFT code", "energy_above_hull_meV_per_atom": 0, "magnetic_order": "antiferromagnetic"}, "notes_on_the_results": {"notes": ["The remaining notes are on the crystal's structure and ground state.", "Learned potentials relaxed some other structures of this formula and put them higher, and DFT didn't calculate them, so one may still be lower."]}, "run_times": {"this_property": ["Our DFT code, r²SCAN single point with Bader charges (10 atoms, 288 k-points, spin-polarised): 19 s on 16 vCPUs (AMD EPYC)."]}}